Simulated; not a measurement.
{"formula": "Cu2CdSnSe4", "space_group": "I-42m", "property": "relaxed structure and ground state", "method": {"name": "PBE", "program": "VASP 6.6.1", "in_general": "The crystal is relaxed with density functional theory in VASP, a plane-wave PAW code, using PBE, a GGA functional, with spin. DFT starts from a learned potential's guess (PET-MAD or PET-OMat) where that lies near the starting structure, and from the starting structure too where the guess goes far. A few collinear magnetic orders are tried wherever a moment survives, and the relaxation keeps the starting symmetry unless such an order lowers it. All this is at 0 K, for perfectly ordered crystals, without zero-point energy, spin–orbit coupling, a Hubbard U or long-range dispersion forces. VASP gives the energies, forces and stresses, and our own optimiser moves the atoms and the cell, with the stress corrected for the finite cutoff."}, "structure": {"cell": {"a": 5.918, "c": 11.61}, "sites": [["Cu", "4d", 0, 0.5, 0.25], ["Cd", "2a", 0, 0, 0], ["Sn", "2b", 0, 0, 0.5], ["Se", "8i", 0.2451, 0.2451, 0.3589]], "relaxed_in": "PBE", "starting_structure": "a measured one from the Crystallography Open Database", "before_relaxation": {"space_group": "I-42m", "cell": {"a": 5.834, "c": 11.404}, "sites": [["Cu", "4d", 0, 0.5, 0.25], ["Cd", "2a", 0, 0, 0], ["Sn", "2b", 0, 0, 0.5], ["Se", "8i", 0.2379, 0.2379, 0.3624]]}}, "values": {"volume_Å3_per_atom": 25.41, "density_g_per_cm3": 5.51, "formation_energy_eV_per_atom": -0.372, "band_gap_eV": 0.0, "magnetic_order": "none"}, "measured": ["Measured at an unlisted temperature: a = 5.834 Å and c = 11.404 Å (Olekseyuk et al., Journal of Alloys and Compounds 340, 141, 2002; COD 1531985). The relaxed volume is 4.8% larger. In the measured cell, the relaxed fractional coordinates put every atom within 0.08 Å of its measured place."], "notes_on_the_results": {"notes": ["Relaxed Cu₂CdSnSe₄: space group I-42m, 8 atoms in the primitive cell, 25.41 Å³ per atom, 5.51 g/cm³", "Neighbours: Cu has 4 Se at 2.44 Å [CuSe₄ tetrahedron, angles 106 to 118°]. Cd has 4 Se at 2.69 Å [CdSe₄ tetrahedron, angles 105 to 112°]. Sn has 4 Se at 2.62 Å [SnSe₄ tetrahedron, angles 103 to 113°]. Se has 2 Cu at 2.44 Å, 1 Sn at 2.62 Å and 1 Cd at 2.69 Å.", "Formation energy: −0.372 eV per atom, from fcc Cu (space group Fm-3m), hcp Cd (space group P6_3/mmc), grey Sn (space group Fd-3m) and trigonal Se (space group P3_121).", "Magnetism: no moments. No lower state came from starting with parallel spins.", "Band gap (PBE): none, or under 0.05 eV, as the valence and conduction bands touch or nearly do. The density of states at the Fermi level, averaged over about 0.1 eV, is under 0.02 per eV per atom."]}, "run_times": {"this_calculation": ["VASP, PBE single point, 4 runs (8 atoms): from 21 s (147 k-points, light settings) to 65 s (32 k-points, spin-polarised, light settings) on 16 vCPUs, summing to 3.1 min.", "The learned potential PET-OMat, finite-difference Hessian to precondition DFT's relaxation (8 atoms): 7 s on 4 vCPUs (Intel Xeon).", "VASP, PBE relaxation (8 atoms, 5×5×5 k-mesh, 3 steps): 91 s on 16 vCPUs (AMD EPYC).", "VASP, PBE single point with band energies (8 atoms, 245 k-points, bands at 256 k-points): 3.1 min on 16 vCPUs (AMD EPYC).", "Together these used 2.1 vCPU-hours."]}}